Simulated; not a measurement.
{"formula": "Re2O4Cl5", "space_group": "P1", "property": "band gap", "method": {"name": "HSE06, without phonons or spin–orbit coupling", "program": "dft"}, "notes": ["The least direct gap is taken within one spin.", "HSE06's band edges were sought on its k-mesh, at points where the ground state's bands lie at or near their edges, and where its own levels pointed to a narrower gap. So a place that symmetry doesn't fix is usually taken from those bands, and is only rough.", "Spin–orbit coupling, which is left out, may change this gap.", "An atomic sphere holds only a third to three quarters of a 4d or 5d ion's spin.", "Coordinates of k are in the reciprocal axes of the conventional cell.", "The remaining notes are on the crystal's structure and ground state.", "r²SCAN+rVV10 can choose the wrong magnetic order, or give one to a crystal that really has none."], "caution": "The crystal's structure or ground state is in some doubt; see the notes after the results.", "structure": {"cell": {"a": 5.776, "b": 5.838, "c": 7.603, "alpha": 70.55, "beta": 80.14, "gamma": 86.19}, "sites": [["Re", "1a", 0, 0, 0], ["Re", "1a", 0.3357, 0.4797, 0.5611], ["O", "1a", 0.0886, 0.5588, 0.4629], ["O", "1a", 0.2623, 0.299, 0.7935], ["O", "1a", 0.4683, 0.7333, 0.5523], ["O", "1a", 0.814, 0.7908, 0.1465], ["Cl", "1a", 0.1292, 0.1473, 0.209], ["Cl", "1a", 0.3409, 0.7778, 0.9923], ["Cl", "1a", 0.5779, 0.2847, 0.4046], ["Cl", "1a", 0.7539, 0.3314, 0.9267], ["Cl", "1a", 0.9595, 0.9533, 0.7173]], "relaxed_in": "r²SCAN+rVV10", "starting_structure": "a calculated one from the Materials Project"}, "values": {"band_gap_eV": 2.23, "gap_type": "between opposite spins", "valence_top_at": "near k = (−0.29, 0.44, 0.05)", "conduction_bottom_at": "zone-boundary point k = (0.5, 0, 0.5)", "least_direct_gap_eV": 2.8, "least_direct_gap_at": "zone-boundary point k = (0, 0.5, 0)", "band_gap_with_spin_orbit_eV": null, "sizes_of_the_largest_moments_within_atomic_spheres_μB": {"Re": 0.32}}, "ground_state": {"method": "r²SCAN+rVV10", "program": "dft", "energy_above_hull_meV_per_atom": 6, "band_gap_eV": 1.21, "band_gap_with_spin_orbit_eV": 1.16, "magnetic_order": "ferromagnetic", "kind_of_order_is_decided_in_this_method": false}, "notes_on_the_results": {"notes": ["The valence top is in the majority spin, and the conduction bottom in the other.", "HSE06 with spin–orbit coupling isn't set up here for magnets. The change that the coupling makes in r²SCAN+rVV10 would leave a gap of 2.18 eV, but what it does to this partly filled shell there needn't hold in HSE06.", "The remaining notes are on the crystal's structure and ground state.", "The magnetic order is undecided, since the lowest states are too close to rank with confidence.", "The gap depends on the order: in r²SCAN+rVV10 and on the same k-points, another state, with opposed spins and no net moment, has a gap that is 0.06 eV wider."]}, "run_times": {"this_property": ["HSE06 single point with band energies (11 atoms, 32 k-points, bands at 6 k-points, spin-polarised): 40 s on 16 vCPUs (AMD EPYC)."]}}